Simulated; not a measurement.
{"formula": "MnFeRu2", "space_group": "P4/mmm", "property": "Mössbauer parameters", "of": {"nucleus": "99Ru"}, "method": {"name": "r²SCAN", "program": "dft", "known_error": "In our tests its isomer shifts missed 11 measured ones by 0.06 mm/s on average, of a range of 1.9."}, "notes": ["The parameters are for atoms at rest. Velocities are for the γ ray of 89.4 keV. The coupling is eQVzz, for the excited level's tabulated quadrupole moment Q of +231 mb (Stone, IAEA, INDC(NDS)-0833, 2021).", "The hyperfine field rests on the calculated magnetic order, leaves out its orbital and dipolar parts, which can be as large, and isn't given as a value. In our tests on two oxides, with parallel spins, it was 0.9 and 2.9 times the measured one.", "The isomer shift is against Ru metal, from the density at the nucleus by a straight line that is fitted to the measured shifts of 11 sites. Four of those are complex ions, which we calculated in salts of our own choice. We haven't compared this nucleus's calculated couplings with measured ones.", "The gradients are those of the magnetic state, whose order, uneven filling of the orbitals or slight distortion can give a site a gradient or an asymmetry that the structure's symmetry forbids.", "A range runs over a site's atoms, which the magnetic state makes differ.", "The remaining notes are on the crystal's structure and ground state.", "r²SCAN puts the magnetic metals Cr, Fe and Co too low in energy beside many of their compounds, so one that has been made can seem unstable, most of all where that element is among its competing phases.", "r²SCAN can give a metal moments that are too large, or that the real one lacks, and can choose the wrong order."], "caution": "Some of these results are doubtful; see the notes after them.", "structure": {"cell": {"a": 4.197, "c": 3.003}, "sites": [["Mn", "1a", 0, 0, 0], ["Fe", "1c", 0.5, 0.5, 0], ["Ru", "2e", 0, 0.5, 0.5]], "relaxed_in": "r²SCAN", "starting_structure": "a calculated one from the Alexandria database"}, "values": {"sites": {"Ru": {"isomer_shift_mm_per_s": -0.13, "quadrupole_coupling_mm_per_s": 0.08, "Vzz_1e21_V_per_m2": {"from": 0.99, "to": 1.02}, "asymmetry": {"from": 0.05, "to": 0.14}, "contact_hyperfine_field_T": null}}}, "ground_state": {"method": "r²SCAN", "program": "dft", "energy_above_hull_meV_per_atom": 39, "magnetic_order": "antiferromagnetic"}, "notes_on_the_results": {"notes": ["At Ru, a coarser mesh of k-points changes the quadrupole coupling by 0.01 mm/s.", "At Ru the calculation gives a contact hyperfine field of size 0.0 to 27.8 T.", "By Löwdin's projections, Ru's d orbitals hold 7.49 electrons, and dxy + dx²−y² − (dxz + dyz)/2 − dz² is −0.01, with z along the axis of Vzz. These counts move charge from anions to cations, so they compare only between sites with like neighbours, and to about 0.03 electron. A positive imbalance makes Vzz more positive, but uneven p orbitals, which aren't counted, often outweigh it.", "The remaining notes are on the crystal's structure and ground state.", "The crystal's relaxation moved far from the starting structure."]}, "run_times": {"this_property": ["r²SCAN single point with electric field gradients, 2 runs (16 atoms, spin-polarised): 32 s (384 k-points) and 76 s (960 k-points) on 16 vCPUs (AMD EPYC).", "r²SCAN single point (16 atoms, 1,024 k-points, spin-polarised): 97 s on 16 vCPUs (AMD EPYC).", "Together these used 55 vCPU-minutes."]}}